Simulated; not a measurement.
{"formula": "Ca4MgAg5", "space_group": "P4/mmm", "property": "orbital make-up of the electronic states", "method": {"name": "r²SCAN, with Löwdin's projections of the states", "program": "our DFT code", "known_error": "In our tests on 61 crystals, our DFT code and VASP agreed within 0.05 eV on a centre and 1 point on a share nine times in ten, but another choice of orbitals often changes a share by 10 to 60% of itself, and typically moves a centre by 0.1 eV, or by 0.3 for an early metal's d and 0.7 for a metal's p."}, "notes": ["Our DFT code projects the states on free atoms' orbitals, made orthogonal by Löwdin's method, and our own script averages over energy, so counts and shares are approximate.", "A shell's centre is the mean energy of the middle 80% of its filled states, over all its element's atoms, and its marks are the means around their 10% and 90% points. Its count includes its share of the bonds, so a formally empty shell has one too.", "Energies are from the Fermi level, and states are counted down to −12 eV. A shell may have gaps between its marks, so its centre is a mean and needn't be a level. Weight in a distant band can pull a mark far out, and the centre too.", "Densities of states are of both spins, and are converged to about 5%, except beside narrow peaks and in dips. Those at the Fermi level are averaged over about 0.1 eV, so beside a steep edge they take in its tail.", "The empty d shell of Ca is projected on for the shares, and not for the counts.", "The d shell of Ca is wide enough to take in part of the neighbours' states, so its weight at the Fermi level can be too high."], "caution": "Some of these results are doubtful; see the notes after them.", "structure": {"cell": {"a": 3.609, "c": 18.134}, "sites": [["Ca", "2g", 0, 0, 0.1882], ["Ca", "2g", 0, 0, 0.3959], ["Mg", "1a", 0, 0, 0], ["Ag", "1d", 0.5, 0.5, 0.5], ["Ag", "2h", 0.5, 0.5, 0.0804], ["Ag", "2h", 0.5, 0.5, 0.2919]], "relaxed_in": "r²SCAN", "starting_structure": "a calculated one from the Alexandria database"}, "values": {"filled_shells": {"Ag 4d": {"electrons_per_atom": 9.9, "centre_eV": -5.09, "lower_mark_eV": -5.5, "upper_mark_eV": -4.7}}, "states_at_the_fermi_level_per_eV_per_atom": 0.62, "mean_states_per_eV_per_atom_in_ranges_from_the_fermi_level": {"−1.5 to 0 eV": 0.35, "−0.3 to 0 eV": 0.5, "0 to 0.3 eV": 0.64, "0 to 1.5 eV": 0.54}, "shares_at_the_fermi_level_percent": {"Ca 3d": 47, "Ag 4d": 2, "the rest": 51}, "states_at_the_fermi_level_per_eV_per_atom_of_its_element": {"Ca 3d": 0.73, "Ag 4d": 0.029}}, "ground_state": {"method": "r²SCAN", "program": "our DFT code", "energy_above_hull_meV_per_atom": 37, "magnetic_order": "none"}, "notes_on_the_results": {"notes": ["Within 1.5 eV of the Fermi level the density of states, per eV and atom and averaged over about 0.1 eV, is highest (0.66) at +0.10 eV. Within 1.5 eV of the Fermi level it is lowest (0.28) at −1.30 eV.", "The rest of the states lies in shells that aren't named, such as most elements' outer s, or in no orbital, as between the atoms. At the Fermi level it is so large that the named shells are a poor description. Most metals' empty p shells aren't projected on, so their neighbours' counts and shares take in part of that weight."]}, "run_times": {"this_property": ["Our DFT code, r²SCAN single point with density of states, 2 runs (10 atoms, 300 k-points, 1,296-point k-mesh for the density of states): 21 to 23 s each on 16 vCPUs (AMD EPYC).", "Of these, the runs added for the analysis of the shells (methods run: r²SCAN) used 5.6 vCPU-minutes.", "Of these, the runs added for the analysis of the Fermi level (methods run: r²SCAN) used 6.1 vCPU-minutes.", "A calculation may also rest on runs that weren't added for it."]}}